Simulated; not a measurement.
{"formula": "Cs3Sb2I9", "space_group": "P-3m1", "property": "relaxed structure and ground state", "method": {"name": "BLYP", "program": "dft", "in_general": "The crystal is relaxed with density functional theory in a plane-wave PAW code, using BLYP, a GGA functional, with spin. DFT starts from a learned potential's guess (PET-MAD or PET-OMat) where that lies near the starting structure, and from the starting structure too where the guess goes far. A few collinear magnetic orders are tried wherever a moment survives, and the relaxation keeps the starting symmetry unless such an order lowers it. All this is at 0 K, for perfectly ordered crystals, without zero-point energy, spin–orbit coupling, a Hubbard U or long-range dispersion forces.", "caveats": ["Spin–orbit coupling, which is left out, may narrow this gap. In our tests on 207 iodides, pooled over methods from PBE and r²SCAN to hybrids and G₀W₀, it took 0.2 eV off the gap in the median, and up to 0.5."]}, "values": {"volume_Å3_per_atom": 56.81, "density_g_per_cm3": 3.73, "formation_energy_eV_per_atom": -0.926, "band_gap_eV": 1.82, "least_direct_gap_eV": 1.84, "magnetic_order": "none"}, "structure": {"cell": {"a": 9.013, "c": 11.305}, "sites": [["Cs", "1a", 0, 0, 0], ["Cs", "2d", "1/3", "2/3", 0.2944], ["Sb", "2d", "1/3", "2/3", 0.8153], ["I", "3e", 0.5, 0, 0], ["I", "6i", 0.1737, 0.8263, 0.6761]], "relaxed_in": "BLYP", "starting_structure": "a measured one from the Crystallography Open Database", "before_relaxation": {"space_group": "P-3m1", "cell": {"a": 8.435, "c": 10.39}, "sites": [["Cs", "1a", 0, 0, 0], ["Cs", "2d", "1/3", "2/3", 0.3257], ["Sb", "2d", "1/3", "2/3", 0.8096], ["I", "3e", 0.5, 0, 0], ["I", "6i", 0.1677, 0.8323, 0.6608]]}}, "measured": ["Measured at an unlisted temperature: a = 8.435 Å and c = 10.390 Å (Zhurnal Strukturnoi Khimii 40, 705, 1999; COD 1520793). The relaxed volume is 24.2% larger. In the measured cell, the relaxed fractional coordinates put every atom within 0.33 Å of its measured place. One Cs atom's nearest neighbours in the measured crystal include I at 4.24 Å, and in the relaxed one those two lie 4.98 Å apart."], "notes_on_the_results": {"notes": ["Relaxed Cs₃Sb₂I₉: space group P-3m1, 14 atoms in the primitive cell, 56.81 Å³ per atom, 3.73 g/cm³", "Neighbours: Cs1 has 12 I (6 at 4.51 and 6 at 4.56 Å) [CsI₁₂ cuboctahedron]. Cs2 has 12 I (3 at 4.22, 6 at 4.52 and 3 at 4.98 Å) [CsI₁₂ cuboctahedron]. Sb has 6 I (3 at 2.95 and 3 at 3.34 Å). I1 has 2 Sb at 3.34 Å (180° apart) and 4 Cs (2 at 4.22 and 2 at 4.51 Å). I2 has 1 Sb at 2.95 Å and 4 Cs (2 at 4.52, 1 at 4.56 and 1 at 4.98 Å).", "The strongest bonds, judged by their lengths, form a three-dimensional network, which would be layers without the Cs–I bonds of 4.98 Å or more.", "Formation energy: −0.926 eV per atom, from bcc Cs (space group Im-3m), rhombohedral Sb (space group R-3m) and solid I₂ (space group Cmce).", "Magnetism: no moments survive from a start with parallel spins.", "Band gap (BLYP): 1.82 eV, indirect, from a point near k = (0.13, 0.07, 0) to Γ. At their nearest, the two edges' k-points lie 0.14 Å⁻¹ apart. The least direct gap is 1.84 eV, at Γ. Spin–orbit coupling, which is left out, may narrow this gap. In our tests on 207 iodides, pooled over methods from PBE and r²SCAN to hybrids and G₀W₀, it took 0.2 eV off the gap in the median, and up to 0.5. Here k is in the reciprocal axes of the conventional cell."]}, "run_times": {"this_calculation": ["BLYP single point (14 atoms, 18 k-points, spin-polarised): 76 s on 4 vCPUs (Intel Xeon).", "BLYP relaxation, 2 runs (14 atoms, 18 k-points): 38 s (11 steps) and 64 s (2 steps) on 4 vCPUs.", "BLYP relaxation (14 atoms, 4×4×4 k-mesh, 2 steps): 12 s on 16 vCPUs (AMD EPYC).", "BLYP single point with band energies (14 atoms, 18 k-points, bands at 36 k-points): 15 s on 16 vCPUs (Intel Xeon).", "BLYP single point with band energies (14 atoms, 18 k-points, bands at 19 k-points): 18 s on 4 vCPUs (AMD EPYC).", "Together these used 20 vCPU-minutes."]}}